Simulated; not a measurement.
{"formula": "BaMg2As2", "space_group": "P-3m1", "property": "point defect", "of": {"defect": "Ba on Mg's site"}, "method": {"name": "r²SCAN+rVV10 supercell at one k-point, searched from several starting structures in PBEsol, corrected for its size, and set against HSE06's band edges", "program": "VASP 6.6.1, with our DFT code for the band edges and the permittivity, and pydefect 0.10.1 for the correction", "known_error": "This sort of defect wasn't checked systematically, but donors' levels deeper than 0.1 eV were 0.4 eV from measured ones on average, and anion vacancies' 0.6 eV; formation energies were 0.5 eV off for Schottky and Frenkel pairs, nearly all in halides, and a like calculation of neutral oxygen vacancies was 0.8 eV off."}, "notes": ["Charges from +2 to −2 were calculated, in a supercell of 50 atoms whose images lie 10.9 Å apart. There, at one mean-value k-point, away from Γ, VASP relaxed 16 defect structures with PBEsol, and then, with r²SCAN+rVV10, the best at each charge that the defect held. A relaxation stops, often at its first step in the second functional, once it is predicted to gain under 4 meV more in the first or 8 meV in the second, and that gain is counted. One that runs out of steps may have up to 50 meV left. The size correction (after Kumagai and Oba) uses a static permittivity of 13.5 to 15.6 by axis.", "The remaining notes are on the crystal's structure and ground state.", "The gap in r²SCAN+rVV10 is typically 20 to 30% too narrow, by our tests."], "caution": "Some of these results are doubtful; see the notes after them.", "values": {"host_band_gap_eV": 1.67, "stable_charges": [0], "transition_levels": [], "formation_energy_with_fermi_level_at_valence_band_top_eV": {"+1": 1.96, "0": 1.7}, "formation_energy_with_fermi_level_in_mid_gap_eV": 1.7, "growth_for_these_energies": {"favours_the_defect": "most", "chemical_potentials_from_elements_at_0_K_eV": {"Ba": -0.6, "Mg": 0.0}, "in_equilibrium_with": ["solid Ba₂MgAs₂ (structure by analogy)"]}, "opposite_growth": {"chemical_potentials_from_elements_at_0_K_eV": {"Ba": -1.87, "Mg": 0.0}, "in_equilibrium_with": ["solid Mg₃As₂ from the Materials Project"], "adds_to_formation_energy_eV": 1.27}}, "structure": {"cell": {"a": 4.47, "c": 7.724}, "sites": [["Ba", "1a", 0, 0, 0], ["Mg", "2d", "1/3", "2/3", 0.3772], ["As", "2d", "1/3", "2/3", 0.7265]], "relaxed_in": "r²SCAN+rVV10", "starting_structure": "a calculated one from the Materials Project"}, "ground_state": {"method": "r²SCAN+rVV10", "program": "our DFT code", "energy_above_hull_meV_per_atom": 0, "magnetic_order": "none"}, "notes_on_the_results": {"notes": ["Aligned by the mean electrostatic potential, HSE06's valence-band top lies 0.21 eV below r²SCAN+rVV10's, and its conduction-band bottom 0.11 eV above r²SCAN+rVV10's, whose gap is 1.35 eV with the supercell's settings. Unless it is said below, a deep level stays put while those edges move, so its depth changes by that edge's shift.", "The defect is neutral at every Fermi level, with no level in the gap. No positive state was found to be stable in the gap (though the crossing (+1/0) lies only 0.26 eV inside the valence band).", "At a charge of 0, it has 4 As at 3.01 Å and 3 Mg at 3.43 Å, where Mg had 4 As at 2.70 Å and 3 Mg at 3.20 Å.", "At a charge of +1, where it isn't stable, the last carriers may be the band's own, which only so small a cell holds near the defect. An electron that might trap itself beside it wasn't sought. Only the nearest neighbours are listed, so longer bonds may be left out."]}, "run_times": {"this_property": ["Our DFT code, r²SCAN single point, 2 runs (5 atoms): 5 s (75 k-points) and 10 s (375 k-points) on 4 vCPUs (AMD EPYC).", "Our DFT code, r²SCAN single point with band energies, 4 runs (5 atoms): from 6 s (75 k-points, bands at 12 k-points) to 11 s (75 k-points, bands at 68 k-points) on 4 vCPUs (AMD EPYC), summing to 33 s.", "Our DFT code, HSE06 single point with band energies (5 atoms, 144 k-points, bands at 1 k-point): 24 s on 16 vCPUs (AMD EPYC).", "Our DFT code, r²SCAN DFPT Γ-point phonons, permittivity and Born charges with their ground state (5 atoms, 144 k-points, 320-point k-mesh for the density and further k-points of its own for the field's response): 25 s on 16 vCPUs (AMD EPYC).", "pydefect, finite-size charge corrections, 17 runs: 2 to 3 s each on 4 vCPUs, summing to 38 s.", "Its runs, timed or not, include those on the perfect crystal, and any on an element, but not those behind its hull of competing phases."]}}